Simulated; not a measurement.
{"material": "amorphous Sb₅₉Te₄₁", "nominal_atomic_percent": {"Sb": 59.0, "Te": 41.0}, "how_its_cells_were_made": "A learned potential (a NEP) cooled 6 melts of about 101 atoms (starting temperature 1200 K) at 2.1 to 6.3 K/ps, under 0.3 GPa, and another, PET-MAD, annealed them. VASP, in r²SCAN+rVV10 without spin, then relaxed each glass's atoms and volume at 0 K. The melts were cooled under a load, which was chosen to bring six trial glasses near their measured densities. So fast a quench leaves more disorder than a real glass has, and the composition may really crystallise or unmix.", "cell": "Number 3 of 4. One cell's values scatter about the glass's.", "atoms_in_the_cell": {"Sb": 58, "Te": 40}, "structure": {"method": "A learned potential's quench, last relaxed in r²SCAN+rVV10 by our DFT code.", "cubic_cell_side_angstrom": 14.953, "positions_angstrom": {"Sb": [[9.15, 12.96, 5.94], [8.16, 11.64, 11.19], [1.27, 1.06, 5.62], [14.6, 5.38, 8.48], [5.23, 6.18, 5.98], [10.78, 13.72, 2.6], [9.73, 6.23, 9.12], [12.18, 11.72, 9.06], [9.3, 6.41, 2.13], [11.53, 0.49, 6.75], [10.98, 10.82, 11.55], [7.32, 4.31, 4.98], [6.82, 11.38, 5.15], [4.3, 14.88, 13.43], [14.29, 0.08, 7.57], [0.9, 14.64, 10.76], [11.85, 10.66, 4.1], [8.18, 8.78, 5.1], [1.43, 11.23, 12.84], [9.74, 8.17, 11.22], [4.52, 0.51, 9.04], [3.18, 12.0, 4.15], [11.69, 4.47, 10.32], [1.15, 7.15, 0.2], [7.52, 2.95, 14.53], [7.01, 13.46, 2.06], [11.95, 0.46, 12.09], [7.64, 4.42, 10.33], [6.66, 10.97, 8.0], [0.07, 0.16, 0.13], [14.66, 4.06, 1.47], [1.57, 1.96, 1.94], [8.93, 0.37, 0.97], [13.86, 7.81, 11.46], [11.58, 9.2, 0.24], [5.24, 2.29, 6.83], [3.69, 10.36, 1.79], [6.96, 8.94, 11.5], [14.76, 3.73, 12.66], [8.65, 11.65, 14.0], [3.82, 11.1, 8.42], [3.15, 9.77, 5.96], [1.71, 1.29, 13.01], [0.34, 9.34, 6.88], [12.39, 3.32, 3.17], [14.54, 9.19, 13.9], [3.91, 9.67, 12.48], [0.71, 5.6, 3.84], [2.58, 3.36, 6.8], [5.68, 3.05, 1.95], [9.8, 7.14, 13.92], [5.66, 8.05, 3.83], [0.48, 13.01, 3.54], [3.11, 8.65, 9.89], [5.62, 14.75, 5.39], [13.94, 10.97, 2.03], [1.06, 5.93, 10.98], [4.2, 3.97, 11.77]], "Te": [[3.62, 13.15, 11.3], [7.27, 13.98, 7.89], [10.79, 14.18, 9.34], [9.96, 2.64, 11.6], [5.97, 1.67, 11.73], [3.62, 7.19, 13.82], [9.18, 14.49, 13.25], [12.66, 7.35, 8.08], [3.27, 4.35, 4.09], [13.91, 2.0, 10.44], [2.84, 14.05, 7.06], [3.4, 3.46, 0.3], [12.6, 7.04, 1.84], [12.38, 12.8, 0.47], [1.68, 8.57, 2.61], [7.4, 8.89, 14.3], [9.79, 3.85, 1.07], [8.24, 0.52, 4.31], [12.73, 7.96, 4.53], [5.07, 5.51, 9.56], [11.1, 3.25, 7.42], [9.67, 10.04, 2.38], [5.95, 12.32, 14.55], [6.96, 7.92, 7.63], [2.44, 2.29, 9.73], [9.71, 5.81, 4.92], [14.09, 12.61, 6.06], [13.87, 12.96, 12.15], [2.19, 12.41, 0.39], [1.64, 6.88, 7.0], [10.3, 10.45, 7.4], [8.21, 3.02, 7.42], [12.76, 0.55, 3.65], [12.78, 1.85, 14.53], [12.43, 5.65, 12.99], [4.76, 0.2, 2.32], [6.45, 6.16, 1.85], [14.09, 3.82, 5.39], [0.61, 10.05, 9.73], [6.69, 5.29, 13.02]]}}, "density": {"method": "The volume that VASP's r²SCAN+rVV10 gave after the learned potential's quench.", "known_error": "It was about 4% under the measured density in 32 chalcogenide glasses and films.", "g_per_cm3": 6.04}, "thermal_conductivity": {"method": "Calculated by the harmonic theory of Allen and Feldman, in r²SCAN+rVV10 without spin, by our plane-wave PAW DFT code. That relaxed the cell's atoms again at its volume, to 0.003 eV/Å, and found its force constants by perturbation theory, at 300 eV and Γ. They were interpolated to 4×4×4 wavevectors. The long-ranged forces of the Born charges are left out in this cell, where the filled and empty levels at that k-point, which may be a defect's, lie within 0.5 eV, and the levels there are smeared by 0.05 eV. A mode's diffusivity sums its couplings to the others by the heat flux, and we gave that sum's delta function a Gaussian's standard deviation of 0.27 meV, which is four spacings of the lower half of the modes. The modes have Bose–Einstein statistics, and the structure is frozen at every temperature. Anharmonicity, the long free paths of sound waves, any electrons' heat and a film's interfaces are left out.", "known_error": "It usually reads low, and it failed its check on changes. For about 35 chalcogenide glasses and films at room temperature, it gave a median of about 0.75 of the measured value, and 0.6 to 1.15 for eight in ten. Most bulk selenides read about 0.7, as did Ge₂Sb₂Te₅, the best-measured film, while one laboratory's films and two Te-rich glasses mostly read high. It followed the changes among bulk Ge–Ga–Se glasses, but among like tellurides it did worse than assuming none. Other temperatures are unchecked, and many such glasses soften or crystallise below 600 K.", "at_300_k_w_per_m_k": 0.172, "along_x_y_and_z_at_300_k_w_per_m_k": [0.175, 0.167, 0.173], "by_temperature_w_per_m_k": {"100 K": 0.161, "150 K": 0.167, "200 K": 0.17, "250 K": 0.171, "300 K": 0.172, "400 K": 0.173, "500 K": 0.173, "600 K": 0.173}}, "notes_on_the_results": {"remarks": ["4 of the 6 melts showed Bragg peaks at first, and ended amorphous only when cooled again, faster.", "2 of the 6 melts ended with crystallites or stacked layers, and are left out."]}, "run_times": ["r²SCAN+rVV10 relaxation, perturbation theory and Allen–Feldman sums in our DFT code (98 atoms): 2,812 s on 16 vCPUs (AMD EPYC)."]}